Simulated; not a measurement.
{"formula": "Ag6ClF5", "space_group": "C2/m", "property": "Bader charges", "method": {"name": "r²SCAN, with Bader's analysis of the density", "program": "our DFT code", "known_error": "In our tests on over 100 crystals, our DFT code's and VASP's mean charges of an element differed by 0.01 e in the median, and by about 0.3 e at most, in perchlorates, where our DFT code's match a calculation with all the electrons."}, "notes": ["A Bader charge is not an oxidation state: in a salt it's usually smaller, and in an alloy it also counts how the atoms share the space.", "Our own script averages the atoms' charges, and gives any maximum of the density on a bond between two like atoms of a non-metal or metalloid to those atoms.", "The remaining notes are on the crystal's structure and ground state.", "r²SCAN puts Cu's and Ag's filled d levels too high, so such a compound's gap is typically 1 to 2 eV too narrow, and can close."], "values": {"mean_charges_e": {"Ag": 0.72, "Cl": -0.56, "F": -0.75}, "mean_basin_volumes_Å3": {"Ag": 17.5, "Cl": 20.9, "F": 11.9}}, "structure": {"cell": {"a": 5.568, "b": 11.22, "c": 6.437, "beta": 113.02}, "sites": [["Ag", "4i", 0.288, 0, 0.7547], ["Ag", "8j", 0.2238, 0.3219, 0.7323], ["Cl", "2a", 0, 0, 0], ["F", "2d", 0, 0.5, 0.5], ["F", "4g", 0, 0.3243, 0], ["F", "4h", 0, 0.1561, 0.5]], "relaxed_in": "r²SCAN", "starting_structure": "a calculated one from the Alexandria database"}, "ground_state": {"method": "r²SCAN", "program": "our DFT code", "energy_above_hull_meV_per_atom": 6, "magnetic_order": "none"}, "run_times": {"this_property": ["Our DFT code, r²SCAN single point with Bader charges (12 atoms, 240 k-points): 27 s on 4 vCPUs (Intel Xeon)."]}}